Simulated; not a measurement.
{"formula": "CaLaAu4", "space_group": "Imm2", "property": "relaxed structure and formation energy", "method": {"name": "r²SCAN", "program": "dft", "known_error": "On alloys and other crystals with few anions or none in our tests, it missed measured formation enthalpies by 0.05 eV per atom and volumes by 1.5% on average. Its competing phases and elements may have used any of our builds. Put on one zero, their energies agreed within 0.13 meV per atom in nine of ten, but about one magnetic run in fifty ended in another state."}, "notes": ["A learned potential took the relaxation's first steps, and DFT finished it. No distortion of lower symmetry was looked for, except any that an order of spins or orbitals brings, so the crystal may be unstable against one.", "The values with spin–orbit coupling rest on a further run, with no atom moved. All the others leave it out.", "The hull is built from a list of measured and predicted phases of these elements, in the same method. Most of those were relaxed by a learned potential and then loosely by DFT, which in a few left the potential's cell as it was.", "In our tests the cohesive energies of 22 transition metals missed by 0.4 eV per atom on average, and a compound carries its elements' errors in proportion.", "The states at the Fermi level are averaged over about 0.1 eV.", "A label such as Au1 counts that element's sites, in the structure's order.", "The formation energy is relative to fcc Ca, double hcp La and fcc Au.", "Our list of phases has no other structure of this formula, so none was compared."], "structure": {"cell": {"a": 4.707, "b": 7.198, "c": 8.212}, "sites": [["Ca", "2a", 0, 0, 0], ["La", "2b", 0, 0.5, 0.0792], ["Au", "4d", 0, 0.2087, 0.3757], ["Au", "4d", 0, 0.2888, 0.7027]], "relaxed_in": "r²SCAN", "before_relaxation": {"source": "a calculated one from the Open Quantum Materials Database", "space_group": "Imm2", "cell": {"a": 4.71, "b": 7.093, "c": 8.312}, "sites": [["Ca", "2a", 0, 0, 0], ["La", "2b", 0, 0.5, 0.0806], ["Au", "4d", 0, 0.2118, 0.3778], ["Au", "4d", 0, 0.2881, 0.703]]}}, "values": {"formation_energy_eV_per_atom": -0.825, "energy_above_hull_meV_per_atom": 0, "cohesive_energy_eV_per_atom": 4.11, "band_gap_eV": 0.0, "states_at_fermi_level_per_eV_per_atom": 0.54, "unenhanced_sommerfeld_coefficient_mJ_per_K2_per_mol_of_atoms": 1.28, "density_g_per_cm3": 11.54, "volume_Å3_per_atom": 23.19, "magnetic_order": "none", "formation_energy_with_spin_orbit_eV_per_atom": -0.832, "band_gap_with_spin_orbit_eV": 0.0, "states_at_fermi_level_with_spin_orbit_per_eV_per_atom": 0.54, "dimensions_of_bonding": 3, "is_polar": true, "nearest_neighbours_Å": {"Au–Au": 2.75, "Ca–Au": 3.21, "La–Au": 3.21}, "neighbours": {"Ca": "12 Au at 3.21 to 3.43 Å and 2 La at 3.66 Å", "La": "12 Au at 3.21 to 3.45 Å and 2 Ca at 3.66 Å", "Au1": "4 Au (3 at 2.75 and 1 at 3.00 Å), 3 La (1 at 3.21 and 2 at 3.25 Å) and 3 Ca (2 at 3.31 and 1 at 3.43 Å)", "Au2": "4 Au (3 at 2.75 and 1 at 3.04 Å), 3 Ca (1 at 3.21 and 2 at 3.26 Å) and 3 La (2 at 3.30 and 1 at 3.45 Å)"}, "lowest_mixture_of_other_formulas": [{"formula": "CaAu2", "space_group": "Imma", "share_of_atoms": 0.5, "formation_energy_eV_per_atom": -0.763, "structure_is_from": "the Materials Project"}, {"formula": "LaAu2", "space_group": "P6/mmm", "share_of_atoms": 0.5, "formation_energy_eV_per_atom": -0.885, "structure_is_by_analogy": true}], "energy_above_that_mixture_meV_per_atom": -1}, "notes_on_the_results": {"notes": ["The relaxed crystal is itself among the listed phases, one from OQMD.", "No lower state came from starting with parallel or opposed spins."]}, "run_times": {"relaxation_and_ground_state": ["The learned potential PET-MAD, first guess at the structure, which DFT may not use (6 atoms): 12 s on 4 vCPUs (AMD EPYC).", "r²SCAN single point, 7 runs: from 10 s (6 atoms, 256 k-points, light settings) to 41 s (12 atoms, 128 k-points, spin-polarised, light settings) on 4 vCPUs (AMD EPYC), summing to 2.5 min.", "r²SCAN single point, 3 runs (12 atoms, 128 k-points, spin-polarised, light settings): 17 to 18 s each on 16 vCPUs (AMD EPYC), summing to 53 s.", "r²SCAN relaxation (6 atoms, 288 k-points, 6 steps): 34 s on 4 vCPUs (AMD EPYC).", "r²SCAN single point with band energies (6 atoms, 360 k-points, bands at 249 k-points): 15 s on 16 vCPUs (AMD EPYC).", "r²SCAN single point with density of states (6 atoms, 144 k-points, 1,152-point k-mesh for the density of states): 36 s on 4 vCPUs (AMD EPYC).", "r²SCAN+SOC single point with density of states (6 atoms, 144 k-points, 1,152-point k-mesh for the density of states): 36 s on 16 vCPUs (AMD EPYC).", "Together these used 43 vCPU-minutes."]}}